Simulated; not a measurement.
{"formula": "MgF2", "space_group": "P4_2/mnm", "property": "relaxed structure and ground state", "method": {"name": "B3LYP", "program": "dft", "in_general": "The crystal is relaxed with density functional theory in a plane-wave PAW code, using B3LYP, a hybrid functional that was fitted to molecules, with a fifth of exact exchange, with spin. DFT starts from a learned potential's guess (PET-MAD or PET-OMat) where that lies near the starting structure, and from the starting structure too where the guess goes far. A few collinear magnetic orders are tried wherever a moment survives, and the relaxation keeps the starting symmetry unless such an order lowers it. All this is at 0 K, for perfectly ordered crystals, without zero-point energy, spin–orbit coupling, a Hubbard U or long-range dispersion forces. Here r²SCAN relaxes each crystal first and searches its magnetic orders. B3LYP then relaxes it again on a coarser k-mesh, and its energy is corrected to the usual mesh by the change that r²SCAN shows between the two. In HSE06, where we tested it, that leaves an error of about 2 meV per atom in an insulator, and up to 20 in a metal. Where both functionals give a crystal no moments and a gap of over 0.15 eV, and r²SCAN shows that the coarser mesh displaces its structure, that is corrected in the same way."}, "values": {"volume_Å3_per_atom": 11.08, "density_g_per_cm3": 3.11, "formation_energy_eV_per_atom": -3.887, "band_gap_eV": 9.56, "least_direct_gap_eV": 9.56, "magnetic_order": "none"}, "structure": {"cell": {"a": 4.659, "c": 3.063}, "sites": [["Mg", "2a", 0, 0, 0], ["F", "4f", 0.3032, 0.3032, 0]], "relaxed_in": "B3LYP", "starting_structure": "a measured one from the Crystallography Open Database", "before_relaxation": {"space_group": "P4_2/mnm", "cell": {"a": 4.625, "c": 3.052}, "sites": [["Mg", "2a", 0, 0, 0], ["F", "4f", 0.303, 0.303, 0]]}}, "measured": ["Measured at an unlisted temperature: a = 4.625 Å and c = 3.052 Å (Baur, Acta Crystallographica, 1956; COD 9007434). The relaxed volume is 1.8% larger. In the measured cell, the relaxed fractional coordinates put every atom within 0.01 Å of its measured place."], "notes_on_the_results": {"notes": ["Relaxed MgF₂: space group P4_2/mnm, 6 atoms in the primitive cell, 11.08 Å³ per atom, 3.11 g/cm³", "Neighbours: Mg has 6 F (2 at 2.00 and 4 at 2.01 Å) [MgF₆ octahedron, angles 80 to 100°]. F has 3 Mg (1 at 2.00 and 2 at 2.01 Å). The shortest Mg–Mg distance is 3.06 Å.", "Formation energy: −3.887 eV per atom, from hcp Mg (space group P6_3/mmc) and F₂ molecules.", "Magnetism: no moments.", "r²SCAN had relaxed the crystal to 10.85 Å³ per atom.", "Band gap (B3LYP): 9.56 eV, direct, at Γ. On this structure r²SCAN's gap is 7.93 eV, and direct."]}, "run_times": {"this_calculation": ["r²SCAN single point, 4 runs (6 atoms): from 1 s (54 k-points) to 5 s (128 k-points, spin-polarised) on 4 vCPUs (Intel Xeon), summing to 12 s.", "r²SCAN relaxation (6 atoms, 128 k-points, 4 steps): 6 s on 4 vCPUs (Intel Xeon).", "B3LYP relaxation (6 atoms, 54 k-points, 4 steps): 43 s on 16 vCPUs (Intel Xeon).", "r²SCAN single point with band energies, 2 runs (6 atoms, 128 k-points): 2 s (bands at 3 k-points) and 3 s (bands at 108 k-points) on 4 vCPUs (Intel Xeon).", "B3LYP single point with band energies (6 atoms, 108 k-points, bands at 2 k-points): 9 s on 16 vCPUs (Intel Xeon).", "Together these used 15 vCPU-minutes."]}}